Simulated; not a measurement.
{"formula": "Bi6CoO8(SO4)2", "space_group": "C2", "property": "Bader charges", "method": {"name": "r²SCAN+U (U = 2.3 eV on Co), with Bader's analysis of the density", "program": "our DFT code", "known_error": "In our tests on over 100 crystals, our DFT code's and VASP's mean charges of an element differed by 0.01 e in the median, and by about 0.3 e at most, in perchlorates, where our DFT code's match a calculation with all the electrons."}, "notes": ["Sites are numbered by element in the order of the structure's list, and are given only where an element's atoms differ by 0.05 e or more.", "A Bader charge is not an oxidation state: in a salt it's usually smaller, and in an alloy it also counts how the atoms share the space.", "Our own script averages the atoms' charges, and gives any maximum of the density on a bond between two like atoms of a non-metal or metalloid to those atoms.", "The values leave out spin–orbit coupling.", "The remaining notes are on the crystal's structure and ground state.", "In our tests on oxides, the gap in r²SCAN with a U missed measured ones by 0.5 eV on average, and was about as often too wide as too narrow.", "With spin–orbit coupling a gap in r²SCAN+U is usually too narrow, so it needn't be nearer the real one than the gap without.", "r²SCAN+U can choose the wrong magnetic order, or give one to a crystal that really has none."], "caution": "The crystal's structure or ground state is in some doubt; see the notes after the results.", "structure": {"cell": {"a": 15.323, "b": 5.596, "c": 11.209, "beta": 131.03}, "sites": [["Bi", "4c", 0.0212, -0.005, 0.6934], ["Bi", "4c", 0.1541, 0.5, 0.6459], ["Bi", "4c", 0.1601, 0.5781, 0.994], ["Co", "2a", 0, 0.024, 0], ["S", "4c", 0.1496, 0.4608, 0.2885], ["O", "2b", 0, 0.2698, 0.5], ["O", "2b", 0, 0.7503, 0.5], ["O", "4c", 0.0695, 0.4877, 0.3196], ["O", "4c", 0.0911, 0.9278, 0.9465], ["O", "4c", 0.1186, 0.2372, 0.1944], ["O", "4c", 0.1324, 0.6677, 0.1909], ["O", "4c", 0.163, 0.7271, 0.8129], ["O", "4c", 0.1727, 0.2308, 0.8156], ["O", "4c", 0.2294, 0.9447, 0.5661]], "relaxed_in": "r²SCAN+U (U = 2.3 eV on Co)", "starting_structure": "a calculated one from the Materials Project"}, "values": {"mean_charges_e": {"Bi": 1.98, "Co": 1.44, "S": 4.05, "O": -1.34}, "charges_of_unlike_sites_e": {"O1": -1.25, "O2": -1.24, "O3": -1.43, "O4": -1.25, "O5": -1.45, "O6": -1.43, "O7": -1.23, "O8": -1.23, "O9": -1.43}, "mean_basin_volumes_Å3": {"Bi": 19.4, "Co": 10.5, "S": 3.5, "O": 14.3}}, "ground_state": {"method": "r²SCAN+U", "program": "our DFT code", "energy_above_hull_meV_per_atom": 0, "magnetic_order": "ferromagnetic", "kind_of_order_is_decided_in_this_method": false}, "notes_on_the_results": {"notes": ["The remaining notes are on the crystal's structure and ground state.", "The magnetic order is undecided, since the lowest states are too close to rank with confidence."]}, "run_times": {"this_property": ["Our DFT code, r²SCAN+U single point with Bader charges (25 atoms, 144 k-points, spin-polarised): 81 s on 16 vCPUs (AMD EPYC)."]}}